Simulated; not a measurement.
{"step": "CHOH* → HCO* + H*", "face": "CoSi₂(111)", "about": "Part of a network of reactions for the thermal atomic layer deposition of CoSi2 on itself. The slab was cut from the crystal at rev-vdW-DF2's lattice (a = 5.349 Å), and is 10.7 Å thick, with its lowest 50% of atoms held and Si outermost. In rev-vdW-DF2 it had the lowest surface energy of 18 endings of 9 low-index faces that aren't polar, each in its smallest cell, at chemical potentials midway between those of the film's equilibria with its two neighbouring solids. In rev-vdW-DF2's tests of this slab with Cl, CO and an adatom, a finer k-mesh than the energies' moved an energy of adsorption by up to 0.02 eV (1.6%), a wider cell (where the site was the same) by 0.01 eV (1.2%), and more held layers by 0.09 eV (7.5%), where the percentages are of those energies' mean size.", "method": "Plane-wave PAW DFT in our DFT code. rev-vdW-DF2 made the structures and vibrations, from starts that learned potentials proposed, and r²SCAN+rVV10, optB88-vdW and RPBE are single points on those structures. optB88-vdW is close kin to rev-vdW-DF2, so their agreement shows little, and RPBE has no dispersion, so it binds large fragments too weakly. A star marks what is adsorbed. Each fragment is alone in its cell on a clean face, where a film that grows is crowded and rough. Energies are electronic, with no zero-point energy unless they say so. The slab is Co36Si72, with its lowest 54 atoms held, in a cell of 1.12 nm² by 27.5 Å, with a dipole correction. Its k-mesh is 2×2 shifted for structures and 3×3 shifted for energies, which are extrapolated from a Gaussian smearing of 0.2 eV. Each energy had a search for lower electronic states. rev-vdW-DF2's also tested for a magnet, and the other methods have spin only where it found one. Wavenumbers are with the slab held still, so by the reduced mass the stretch of a bond to one of its atoms is too low, by up to about half where that atom is much the lighter. Reactants and products are each at their lowest found, and apart, from runs that aren't among those timed here. Atoms count as bonded within 1.22 times the sum of their covalent radii plus 0.1 Å, and hollows of different stacking aren't told apart.", "search": "The learned potential PET-MAD began 18 scans and 40 guesses with the bonds half made, and refined the lowest, which it also tried at 24 other places. Another learned potential climbed from 32 copies of the lowest tops. DFT tried 3 of the lowest paths, and a lower one may exist. Moves between sites and conformers are taken to be faster than the step. One calculator jumped between all these structures, which is the likely cause of any warning on its trajectory's energy.", "known_errors": ["Against 15 barriers of small molecules on Ru, Rh, Ir and NiAl, derived from measurements (three are those of functionals that match molecular beams, one of them RPBE), the mean absolute error was 0.41 eV (46% of the mean size) in rev-vdW-DF2, 0.50 (55%) in r²SCAN+rVV10, 0.35 (39%) in optB88-vdW and 0.16 (18%) in RPBE. On average rev-vdW-DF2 put the 7 from the gas 0.56 eV (77%) too low, the 5 splittings on the surface 0.29 eV (31%) too low and the 3 recombinations 0.28 eV (22%) too high. In rev-vdW-DF2, 29 differences between them of over 0.2 eV (0.87 on average) were 58% off, and 86% had the right sign. So rev-vdW-DF2 missed our pass mark (0.2 eV and 25%, with differences under 50% off and 85% right in sign). RPBE met it. Trends between faces are barely tested. No measured case had a halogen, a precursor or a large ligand, or was on Mo or a silicide.", "A random 162 steps were searched again on PET-MAD alone, about three times as hard and from another seed. In rev-vdW-DF2 its top was over 0.1 eV lower (about 14% of a typical barrier) in 24, and that much higher in 11. Only 10 of the lower ones were converged saddles that lead to the products, and those were at most 0.5 eV lower.", "As a test of the program alone, VASP made r²SCAN+rVV10 single points on the same structures for 1099 steps of smaller fragments without spin. Its barriers differed from our DFT code's by a mean 0.004 eV (0.6% of their mean size), and by at most 0.03."], "outcome": "The top is a saddle that was converged on DFT's forces, with a negative curvature along its mode. DFT relaxations from its two sides gave the structures before and after it. Those could stop at 0.05 eV/Å, so either may be a shelf and no true minimum.", "top_above_the_reactants_eV": {"rev-vdW-DF2": 0.65, "r²SCAN+rVV10": 0.74, "optB88-vdW": 0.65, "RPBE": 0.63, "range": "0.11 eV, 16% of their mean size (0.09 eV without RPBE)"}, "reaction_energy_eV": {"rev-vdW-DF2": -0.5, "r²SCAN+rVV10": -0.61, "optB88-vdW": -0.48, "RPBE": -0.43, "range": "0.18 eV, 36% of their mean size (0.13 eV without RPBE)", "signs": "agree"}, "rates": {"about": "By transition-state theory, at kT/h over the highest in free energy of the top and the two sides, with no tunnelling, diffusion or count of equivalent paths. Where two fragments meet, a constant is per site, and is to be multiplied by both coverages. The adsorbate's atoms vibrate harmonically on a rigid slab, with imaginary modes and those under 50 cm⁻¹ raised to that, which understates the entropy of what is loosely bound.", "°C": [200, 300, 400], "forward": {"rev-vdW-DF2_zero_point_change_to_the_top_eV": -0.19, "rev-vdW-DF2_prefactor_over_the_top_at_300_°C_per_s": "9.1e+12", "log10_rate_constant_per_s": {"rev-vdW-DF2": [8.0, 8.9, 9.5], "r²SCAN+rVV10": [7.0, 8.1, 8.9], "optB88-vdW": [8.0, 8.9, 9.6], "RPBE": [8.3, 9.1, 9.7], "range": [1.3, 1.0, 0.8], "range_without_RPBE": [1.0, 0.8, 0.7]}}, "backward": {"rev-vdW-DF2_zero_point_change_to_the_top_eV": -0.07, "rev-vdW-DF2_prefactor_over_the_top_at_300_°C_per_s": "3.8e+13", "log10_rate_constant_per_s": {"rev-vdW-DF2": [2.0, 4.0, 5.5], "r²SCAN+rVV10": [-0.2, 2.3, 4.0], "optB88-vdW": [2.2, 4.3, 5.7], "RPBE": [2.9, 4.8, 6.2], "range": [3.1, 2.5, 2.2], "range_without_RPBE": [2.4, 2.0, 1.7]}}}, "in_rev-vdW-DF2": {"apart": {"CHOH*": "C to 1 Co and 1 Si", "HCO*": "C to 1 Co and 1 Si; O to 1 Si", "H*": "H to 1 Co and 1 Si"}, "along_the_path": {"before": {"eV_against_the_top_on_the_structures_mesh": -0.64, "parting_O3–H4_Å": 0.98, "bonded": "C to 1 Co and 1 Si"}, "top": {"eV_against_the_top_on_the_structures_mesh": 0.0, "parting_O3–H4_Å": 1.35, "bonded": "C to 1 Si"}, "after": {"eV_against_the_top_on_the_structures_mesh": -0.54, "parting_O3–H4_Å": 2.93, "bonded": "C to 1 Si; H to 1 Co and 1 Si"}}, "at_the_top": {"bonds_to_the_slab_Å": {"C1–Si(s)": [1.89]}, "own_bonds_Å": {"C1–H2": 1.1, "C1–O3": 1.26}, "bader_charge_e": -0.57, "bader_charges_e": {"C1": 0.19, "H2": 0.07, "O3": -1.02, "H4": 0.18}, "work_function_eV": {"clean": 5.15, "with_it": 5.02}, "largest_move_of_a_slab_atom_Å": 0.05, "wavenumbers_cm-1": "1234i 52 153 254 360 565 719 847 1089 1246 1464 2953", "structure_Å": "C1 0.00 0.00 1.81; H2 -0.07 0.84 2.53; O3 -0.24 -1.16 2.25; H4 -0.12 -1.91 1.13; Si(s) 0.39 0.13 -0.03"}}, "run_times": ["a search for a fragment's poses with the learned potential PET-MAD (112 atoms): 250 s on 16 vCPUs (AMD EPYC).", "a search for a step's saddles with the learned potential PET-MAD (112 atoms): 1,701 s on 16 vCPUs (AMD EPYC).", "rev-vdW-DF2 search for a saddle and its ends in our DFT code, with the learned potential PET-MAD choosing the steps, 2 runs (112 atoms): 811 to 976 s each on 16 vCPUs (AMD EPYC).", "rev-vdW-DF2 relaxation of a slab in our DFT code (108 atoms): 32 s on 16 vCPUs (AMD EPYC).", "rev-vdW-DF2 single point on a slab in our DFT code, with a search for lower electronic states, 3 runs (108 to 112 atoms): 19 to 361 s each on 16 vCPUs (AMD EPYC).", "r²SCAN+rVV10 single point on a slab in our DFT code, with a search for lower electronic states, 2 runs (108 to 112 atoms): 115 to 217 s each on 16 vCPUs (AMD EPYC).", "optB88-vdW single point on a slab in our DFT code, with a search for lower electronic states, 2 runs (108 to 112 atoms): 45 to 82 s each on 16 vCPUs (AMD EPYC).", "RPBE single point on a slab in our DFT code, with a search for lower electronic states, 2 runs (108 to 112 atoms): 34 to 76 s each on 16 vCPUs (AMD EPYC).", "searches for saddles and their ends with a learned potential, and not DFT (112 atoms): 12 s on one shared H100.", "rev-vdW-DF2 force constants of an adsorbate by finite differences in our DFT code (112 atoms): 495 s on 16 vCPUs (AMD EPYC)."]}